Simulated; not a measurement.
{"formula": "W2O2(PO4)(P2O7)", "space_group": "P-1", "property": "surface energy and band edges", "of": {"face": "(0 0 1)", "termination": "O, with O at 0.92 Å and WO2 at 1.04 Å beneath it as cut"}, "method": {"name": "r²SCAN+U (U = 3 eV on W) on a slab, with HSE06 for the band edges that are marked so", "program": "dft", "known_error": "Magnets with a gap are untested, and on ten faces of other crystals ionisation energies were on average 0.8 eV too low in r²SCAN and 0.4 eV off in HSE06, and up to 1.7 and 1.1 too low. No slab in those tests had a U."}, "notes": ["The slab was started in the crystal's magnetic order, and no other was tried at the face.", "The moments are sizes, for each element's outermost atoms, however deep those lie. Each is within a sphere whose radius is about 0.4 of its atom's shortest bond, so a change in that bond at the face changes the value by that alone.", "The cut breaks 4.7 W–O (2.01 Å) bonds per nm², for the two new faces together.", "The slab is bare and stoichiometric. A learned potential (PET-OMat) chose its cut and starting positions, from which r²SCAN+U relaxed it, with its middle held. A reconstruction may have been missed.", "The values leave out spin–orbit coupling.", "The remaining notes are on the crystal's structure and ground state.", "The gap in r²SCAN+U may be too narrow, but a U on Mo or W can also open a gap in a crystal that is really a metal.", "The magnetic orders were compared without spin–orbit coupling, which is strong on W, and can change which is lowest.", "r²SCAN+U can choose the wrong magnetic order, or give one to a crystal that really has none.", "A U can give moments to a compound with one d electron that really has none, as it does the metal SrVO₃, and VO₂, whose ions really pair."], "caution": "Some of these results are doubtful; see the notes after them.", "structure": {"cell": {"a": 6.346, "b": 6.907, "c": 12.419, "alpha": 81.45, "beta": 87.1, "gamma": 76.13}, "sites": [["W", "2i", 0.1951, 0.1723, 0.1278], ["W", "2i", 0.2389, 0.1868, 0.6218], ["P", "2i", 0.1347, 0.3782, 0.354], ["P", "2i", 0.2614, 0.9912, 0.8785], ["P", "2i", 0.279, 0.7436, 0.3141], ["O", "2i", 0.0812, 0.8098, 0.3857], ["O", "2i", 0.0943, 0.5019, 0.6395], ["O", "2i", 0.1036, 0.8534, 0.875], ["O", "2i", 0.1614, 0.2135, 0.2784], ["O", "2i", 0.1442, 0.4206, 0.081], ["O", "2i", 0.2182, 0.1691, 0.7899], ["O", "2i", 0.2379, 0.2786, 0.4606], ["O", "2i", 0.237, 0.0645, 0.9901], ["O", "2i", 0.2713, 0.8669, 0.2021], ["O", "2i", 0.2833, 0.5191, 0.2936], ["O", "2i", 0.3297, 0.9354, 0.626], ["O", "2i", 0.4814, 0.7282, 0.3767], ["O", "2i", 0.4916, 0.8559, 0.8712]], "relaxed_in": "r²SCAN+U (U = 3 eV on W)", "starting_structure": "a calculated one from the Alexandria database", "slab": {"atoms": 72, "thickness_A": 24.6, "surface_cell": {"a": 6.35, "b": 6.91, "gamma": 76.1}}}, "values": {"surface_energy_J_per_m2": 0.65, "ionisation_energy_eV": 7.76, "electron_affinity_eV": 6.67, "ionisation_energy_hse06_eV": 7.54, "electron_affinity_hse06_eV": 6.68, "gap_at_face_eV": 1.09, "tensile_surface_stress_averaged_over_directions_N_per_m": -0.5, "outer_atoms_move_out_from_slab_middle_A": {"O": -0.17}, "moment_within_spheres_of_topmost_atoms_μB": {"W": 0.32}, "their_moment_within_spheres_in_the_crystal_μB": {"W": 0.34}}, "ground_state": {"method": "r²SCAN+U", "program": "dft", "energy_above_hull_meV_per_atom": 1, "magnetic_order": "ferromagnetic", "kind_of_order_is_decided_in_this_method": false}, "notes_on_the_results": {"notes": ["Relaxing moves O atoms by up to 1.9 Å, so the values are of a face that has rearranged, and may no longer end as it was cut.", "In HSE06 the crystal and the slab may have their open shells in different states, so its band edges are less sure.", "The surface stress isn't converged with thickness: a thinner slab gives -0.1 N/m.", "In the slab's middle, the orbitals that have a U started from the crystal's own filling. Near its faces they went on from a thinner slab's, which had started from that too. The free atoms were slightly shaken. Some or all of the outer W ions ended in another filling than the crystal's. The outer ions' other fillings weren't searched, and one may lie lower.", "The remaining notes are on the crystal's structure and ground state.", "The magnetic order is undecided, since the lowest states are too close to rank with confidence.", "The gap depends on the order: in r²SCAN+U and on the same k-points, another state, with opposed spins and no net moment, has a gap that is 0.13 eV wider."]}, "run_times": {"this_property": ["The learned potential PET-OMat, first guess at the structure, which DFT may not use (36 atoms): 9 s on 4 vCPUs (Intel Xeon).", "The learned potential PET-OMat, screening and relaxations of candidate slabs, 5 runs: from 2.0 min (at most 96 atoms, 1 face) to 13 min (at most 200 atoms, 8 faces) on 16 vCPUs, summing to 31 min.", "r²SCAN+U relaxation in a fixed cell, 11 runs (spin-polarised): from 98 s (36 atoms, 24 k-points, 8 steps) to 15 min (108 atoms, 8 k-points, cell with vacuum, 12 steps) on 16 vCPUs, summing to 62 min.", "r²SCAN+U single point, 17 runs (spin-polarised): from 22 s (36 atoms, 24 k-points) to 63 min (108 atoms, 45 k-points, cell with vacuum) on 16 vCPUs, summing to 1.7 h.", "r²SCAN+U single point with band energies, 4 runs (spin-polarised): from 24 s (36 atoms, 18 k-points, bands at 1 k-point) to 9.9 min (108 atoms, 10 k-points, bands at 17 k-points, cell with vacuum) on 16 vCPUs, summing to 19 min.", "HSE06 single point with band energies, 2 runs (36 atoms, 18 k-points, bands at 3 k-points, spin-polarised): 72 s to 2.2 min each on 32 vCPUs (Intel Xeon).", "PBEsol+U single point, 2 runs (36 atoms, 6 k-points, spin-polarised): 18 to 20 s each on 4 vCPUs (AMD EPYC).", "PBEsol+U search for the lowest filling of the orbitals (36 atoms, 6 k-points, spin-polarised, light settings): 2.0 min on 4 vCPUs (AMD EPYC).", "HSE06 single point (36 atoms, 4 k-points, spin-polarised, cell with vacuum): 16 min on 16 vCPUs (Intel Xeon).", "HSE06 single point (72 atoms, 6 k-points, spin-polarised, cell with vacuum): 2.9 h on 32 vCPUs (Intel Xeon).", "Together these used 157 vCPU-hours.", "These runs were for 4 cuts of its faces together."]}}